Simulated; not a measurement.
{"formula": "BaFe2F7", "space_group": "P-1", "property": "band gap and magnetic moments under pressure", "method": {"name": "r²SCAN+U (U = 2.5 eV on Fe), from cells of slightly less and more volume with the shape and atoms relaxed, at 0 K", "program": "dft", "known_error": "In our tests of r²SCAN on nine mostly stiff crystals without moments, the gap's dE/d ln V was on average 1.0 eV from the measured one and its dE/dP 7 meV per GPa, though a soft crystal's error per GPa can be many times that, and those tests say nothing of a magnet's slopes."}, "notes": ["The remaining notes are on the crystal's structure and ground state.", "In our tests on five chlorides and bromides, the gap in r²SCAN with a U was up to 1.5 eV too narrow. We have tested no fluoride, whose gap may be several eV too narrow.", "r²SCAN+U can choose the wrong magnetic order, or give one to a crystal that really has none.", "With a U, an order of the d orbitals can distort a crystal far more than it really does."], "caution": "The crystal's structure or ground state is in some doubt; see the notes after the results.", "structure": {"cell": {"a": 5.656, "b": 7.354, "c": 7.408, "alpha": 85.14, "beta": 69.86, "gamma": 68.84}, "sites": [["Ba", "2i", 0.2411, 0.1939, 0.331], ["Fe", "2i", 0.123, 0.7932, 0.0785], ["Fe", "2i", 0.3909, 0.4158, 0.7002], ["F", "2i", 0.01, 0.5811, 0.1699], ["F", "2i", 0.0263, 0.9135, 0.3209], ["F", "2i", 0.2167, 0.0344, 0.9637], ["F", "2i", 0.2416, 0.6961, 0.8099], ["F", "2i", 0.2579, 0.532, 0.4642], ["F", "2i", 0.4823, 0.1603, 0.5905], ["F", "2i", 0.4941, 0.6866, 0.0575]], "relaxed_in": "r²SCAN+U (U = 2.5 eV on Fe)", "starting_structure": "a calculated one from the Open Quantum Materials Database"}, "values": {"gap_slope_with_pressure_meV_per_GPa": -34.4, "gap_slope_with_log_volume_eV": 2.07, "least_direct_gap_slope_with_log_volume_eV": 2.41, "log_moment_slope_with_log_volume": 0.02, "hydrostatic_bulk_modulus_GPa": 60.2}, "ground_state": {"method": "r²SCAN+U", "program": "dft", "energy_above_hull_meV_per_atom": 7, "band_gap_eV": 0.55, "magnetic_order": "ferrimagnetic", "kind_of_order_is_decided_in_this_method": false}, "notes_on_the_results": {"notes": ["With 2% less and more volume (steps of 0.02 in ln V), and the shape and atoms relaxed, in the same magnetic order, the pressure changes by +1.28 and −1.13 GPa, which is a bulk modulus of 60.2 GPa. Each 1% of volume changes a by 0.42%, b by 0.23% and c by 0.35%, and the angles too.", "The r²SCAN+U gap changes by −40 meV when squeezed and by +42 meV when stretched, so dE/d ln V is 2.07 eV and dE/dP is −34.4 meV per GPa.", "The least direct gap changes by −47 meV when squeezed and by +50 meV when stretched, so its dE/d ln V is 2.41 eV and its dE/dP is −40.0 meV per GPa.", "The integral of the spin density's size, which is 0.88 μB per atom, changes by −0.05% when squeezed and by +0.04% when stretched, so d ln m/d ln V is 0.02. The net moment doesn't change.", "The remaining notes are on the crystal's structure and ground state.", "The crystal's relaxation began in space group C2/c with 20 atoms in the primitive cell, and didn't keep that symmetry.", "Started from a learned potential's guess instead, DFT relaxes the crystal into another form, with space group C2 and 13.41 Å³ per atom, which is 5 meV per atom lower.", "The crystal lies 7 meV per atom above another structure of this formula, one from the Materials Project in space group P2_1/c."]}, "run_times": {"this_property": ["r²SCAN+U relaxation in a fixed cell, 9 runs (20 atoms, 168 k-points, spin-polarised): from 59 s (1 step) to 4.2 min (8 steps) on 16 vCPUs, summing to 24 min.", "r²SCAN+U single point with band energies, 3 runs (20 atoms, 168 k-points, bands at 96 k-points, spin-polarised): 59 to 61 s each on 16 vCPUs (AMD EPYC), summing to 3.0 min.", "Together these used 7.3 vCPU-hours."]}}